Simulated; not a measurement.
{"formula": "Ca5Ir2Zn5", "space_group": "C2/m", "property": "optical response and colour of a metal", "method": {"name": "r²SCAN", "program": "dft", "known_error": "In our tests on 21 metals, its reflectance near 633 nm missed the measured one by 4 percentage points in the median, but by 19 to 28 in copper, TiN and AuAl₂, and in an earlier test by 38 in VN."}, "notes": ["The spectrum is that of independent particles, without local fields or spin–orbit coupling. The free electrons' damping isn't calculated, but taken as 0.1 eV. The transitions between bands are smeared by 0.1 eV, and their lifetimes, which would smooth peaks and dips, are left out.", "A reflectance is a flat surface's at normal incidence, and the colour is that of its mirror reflection in daylight. They and ε are means over polarisations. The film is free-standing and has that mean ε, and the sunlight is AM1.5G. The sphere is far smaller than the wavelength, and a value for a range is a mean over photon energy. The dip is the lowest clear local minimum from 390 to 750 nm, and its place is only rough.", "The lowest plasmon is taken as the first energy at which ε₁ rises through zero with an ε₂ under 2, or under 5 if that zero is sharp. The strongest peak of energy loss can lie far higher. Over 8 eV ε₁ often grazes zero, so the plasmon can be many eV wide, and another zero could have counted. Its energy hasn't been tested against measurement."], "structure": {"cell": {"a": 15.506, "b": 4.165, "c": 11.461, "beta": 130.87}, "sites": [["Ca", "2a", 0, 0, 0], ["Ca", "4i", 0.2969, 0, 0.4195], ["Ca", "4i", 0.3818, 0, 0.181], ["Ir", "4i", 0.3913, 0, 0.7448], ["Zn", "2c", 0, 0, 0.5], ["Zn", "4i", 0.0634, 0, 0.326], ["Zn", "4i", 0.2862, 0, 0.8371]], "relaxed_in": "r²SCAN", "starting_structure": "a calculated one from the Alexandria database"}, "values": {"unscreened_plasma_energy_of_free_electrons_eV": 3.14, "least_unscreened_plasma_energy_over_polarisations_eV": 2.62, "polarisation_of_plasmon_and_onset": "in the direction in which the crystal conducts best", "lowest_plasmon_eV": 10.91, "interband_onset_eV": null, "reflectance_percent": {"450 nm": 48, "550 nm": 51, "633 nm": 54, "650 nm": 54}, "permittivity_at_633_nm": {"ε1": -4.0, "ε2": 11}, "dip_in_reflectance": {"wavelength_nm": 430, "reflectance_percent": 47}, "interband_ε2": {"0.5 eV": 83, "0.75 eV": 48, "1 eV": 30, "1.25 eV": 20, "1.5 eV": 15, "2 eV": 11, "3 eV": 9.5, "5 eV": 3.2}, "plasmonic_quality_−ε1/ε2_at_633_nm": 0.35, "colour_CIELAB": {"L*": 77, "a*": 0, "b*": 3, "C*": 3}, "sunlight_absorbed_by_an_opaque_piece_percent": 39, "daylight_through_a_10_nm_film_percent": 36, "width_of_hyperbolic_range_eV": 0.0, "absorption_of_a_small_sphere_in_water_um2_per_um3": {"400 to 700 nm": 24, "700 to 1350 nm": 7.7}, "mean_interband_ε2_from_800_to_2500_nm": 35}, "ground_state": {"method": "r²SCAN", "program": "dft", "energy_above_hull_meV_per_atom": 79, "magnetic_order": "none"}, "notes_on_the_results": {"notes": ["The free electrons' plasma energy is 3.14 eV (3.5 along b, 3.3 at 28° from a and 2.6 at 13° from c). The plasmon is given for light polarised in the direction in which the crystal conducts best. That polarisation's ε₁ first rises through zero at 7.00 eV, but with an ε₂ of 2.1 that is too damped to count as a plasmon. With such a loss a zero counts only if its width is under a fifth of its energy, and this one's width is 4.61 eV. The lowest zero that is sharp, or has little loss, is the plasmon at 10.91 eV.", "For light polarised in the direction in which the crystal conducts best, the ε₂ of the transitions between bands is already over 1 at 0.3 eV, the lowest energy that is looked at, so no onset is given. A clear window, in which it stays under 1 just above the plasmon, is looked for only where the plasmon lies under 5 eV.", "At 633 nm, by axis, ε is −10 + 10i at 19° from c, −3.9 + 14i along b and 2.1 + 9.9i at 60° from a. Depending on the polarisation, the reflectance runs from 38 to 68%, a contrast of 30 points.", "Between 0.5 and 5 eV, a small sphere of it in water absorbs with its most prominent peak at 4.92 eV, where its cross-section for each volume is 132 μm² per μm³ and ε is −3.0 + 2.8i for the polarisation that absorbs most. The sphere's plasmon needs ε₁ near −3.5 and a small ε₂.", "From 1.68 eV to 2.46 eV, ε₁ is negative for one polarisation and positive for another, and that is the widest of several such stretches. But to count as hyperbolic it has to be larger in size than ε₂ in both, and no such range is 0.05 eV wide. Within that stretch it comes nearest at 2.00 eV, where ε is −9.4 + 9.5i at 19° from c and 2.2 + 10i at 60° from a."]}, "run_times": {"this_property": ["r²SCAN single point with independent-particle optics (12 atoms, 240 k-points, 188 bands, k·p interpolation between the k-points): 63 s on 16 vCPUs (AMD EPYC)."]}}